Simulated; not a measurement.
{"formula": "Cu2Al2TeS3", "space_group": "C2", "property": "point defect", "of": {"defect": "Nd on Cu's site"}, "method": {"name": "r²SCAN supercell at one k-point, searched from several starting structures in PBEsol, corrected for its size, and set against HSE06's band edges, with the 4f electrons of Nd held in the core, as many as Nd³⁺ has", "program": "VASP 6.6.1, with our DFT code for the band edges and the permittivity, and pydefect 0.10.1 for the correction", "known_error": "This sort of defect wasn't checked systematically, but donors' levels deeper than 0.1 eV were 0.4 eV from measured ones on average, and anion vacancies' 0.6 eV; any level at which the 4f shell of Nd gains or loses an electron is missing, and so is any charge that needs one; formation energies were 0.5 eV off for Schottky and Frenkel pairs, nearly all in halides, and a like calculation of neutral oxygen vacancies was 0.8 eV off."}, "notes": ["Charges from +2 to −4 were calculated, in a supercell of 48 atoms whose images lie 10.2 Å apart. There, at one mean-value k-point, away from Γ, VASP relaxed 28 defect structures with PBEsol, and then, with r²SCAN, the best at each charge that the defect held. A relaxation stops, often at its first step in the second functional, once it is predicted to gain under 4 meV more in the first or 8 meV in the second, and that gain is counted. One that runs out of steps may have up to 50 meV left. The size correction (after Kumagai and Oba) uses a static permittivity of 8.5 to 9.1 by axis.", "Only the nearest neighbours are listed, so longer bonds may be left out.", "The remaining notes are on the crystal's structure and ground state.", "r²SCAN puts Cu's and Ag's filled d levels too high, so such a compound's gap is typically 0.6 to 1.1 eV too narrow, and can close."], "caution": "Some of these results are doubtful; see the notes after them.", "values": {"stable_charges": null, "transition_levels": null, "formation_energy_with_fermi_level_at_valence_band_top_eV": null, "formation_energy_with_fermi_level_in_mid_gap_eV": null}, "structure": {"cell": {"a": 12.073, "b": 5.477, "c": 5.485, "beta": 116.09}, "sites": [["Cu", "4c", 0.1373, 0, 0.8612], ["Al", "4c", 0.1321, 0.5441, 0.4006], ["Te", "2a", 0, 0.2658, 0], ["S", "2b", 0, 0.7727, 0.5], ["S", "4c", 0.25, 0.2785, 0.7402]], "relaxed_in": "r²SCAN", "starting_structure": "a calculated one from the Open Quantum Materials Database"}, "ground_state": {"method": "r²SCAN", "program": "our DFT code", "energy_above_hull_meV_per_atom": 46, "magnetic_order": "none"}, "notes_on_the_results": {"notes": ["The band edges are HSE06's, by our DFT code, 2.4 eV apart. Aligned by the mean electrostatic potential, HSE06's valence-band top lies 0.73 eV below r²SCAN's, and its conduction-band bottom 0.03 eV above r²SCAN's, whose gap is 1.63 eV with the supercell's settings. These values leave out spin–orbit coupling, which hardly changes the ground state's gap. Unless it is said below, a deep level stays put while those edges move, so its depth changes by that edge's shift.", "The defect's levels aren't settled, since at a charge of −3 and −4 the whole cell rearranged. Started from the same rearrangement, the perfect supercell gains nothing that matters in PBEsol, so the rearrangement is the defect's own, and reaches too far for this cell.", "The study goes on without counting those runs of the defect, so none of the numbers below is settled. As the Fermi level rises through the gap, the defect's charge goes from +2 to +1, then 0, then −1, then −2. (+2/+1) lies 1.34 eV above the valence-band top and 1.04 eV below the conduction-band bottom. (+1/0) lies 1.77 eV above the valence-band top and 0.61 eV below the conduction-band bottom. (0/−1) lies 2.31 eV above the valence-band top and 0.07 eV below the conduction-band bottom. (−1/−2) lies 2.36 eV above the valence-band top and 0.02 eV below the conduction-band bottom.", "At a charge of +2, it has 3 S at 2.65 to 2.70 Å, 1 Cu at 3.11 Å and 2 Te at 3.13 to 3.52 Å, where Cu had 3 S at 2.31 to 2.34 Å and 1 Te at 2.56 Å, and lies 0.7 Å off the site. At a charge of +1, with one unpaired electron and 49% of the atoms' spin on one Nd, it has 3 S at 2.67 to 2.76 Å, 1 Al at 3.08 Å, 2 Te at 3.12 to 3.50 Å and 1 Cu at 3.19 Å, where Cu had 3 S at 2.31 to 2.34 Å and 1 Te at 2.56 Å, and lies 0.6 Å off the site. At a charge of 0, it has 3 S at 2.70 to 2.76 Å, 2 Al at 3.03 to 3.14 Å, 2 Te at 3.15 to 3.46 Å and 1 Cu at 3.21 Å, where Cu had 3 S at 2.31 to 2.34 Å and 1 Te at 2.56 Å, and lies 0.7 Å off the site. At a charge of −1, with one unpaired electron and 43% of the atoms' spin on one Nd, it has 3 S at 2.64 to 2.81 Å, 2 Cu at 2.98 to 3.20 Å, 2 Te at 3.15 to 3.48 Å and 1 Al at 3.20 Å, where Cu had 3 S at 2.31 to 2.34 Å and 1 Te at 2.56 Å, and lies 0.7 Å off the site, and one Cu atom has moved 0.9 Å towards the defect's site. At a charge of −2, it has 3 S at 2.67 to 2.79 Å, 2 Cu at 2.96 to 3.22 Å, 2 Al at 3.08 to 3.13 Å and 2 Te at 3.16 to 3.46 Å, where Cu had 3 S at 2.31 to 2.34 Å and 1 Te at 2.56 Å, and lies 0.7 Å off the site, and one Cu atom has moved 0.9 Å towards the defect's site.", "Formation energy, not settled: 2.66 eV with the Fermi level in mid-gap (0.28 eV at the valence-band top and 3.31 eV at the conduction-band bottom), under the conditions of growth that favour the defect most, with chemical potentials, counted from the elements at 0 K, of −3.94 eV for Nd and 0.00 eV for Cu, in equilibrium with elemental Cu, solid CuAlS₂ from the Materials Project, solid CuAl₅S₈ from the Materials Project and solid Nd₃Al₅S₁₂ from OQMD. These energies put the crystal 46 meV per atom above its competing phases of other formulas, so it is taken as level with them, which narrows the chemical potentials' range or fixes them.", "At a charge of +1 the defect can capture a hole from the valence-band top, which frees 1.34 eV. Its luminescence isn't settled, since its levels aren't, so these numbers are only for information. The atoms then move, by 4.7 amu^½ Å in mass-weighted distance, and give 0.54 eV to phonons, so the emission peaks at 0.80 eV. Of that relaxation, 0.05 eV is the correction for the cell's size, mostly for the ions' polarisation beyond it. The motion and its forces are only those within the cell. By the forces that set off that motion, the phonons' mean energy is 31 meV, and so the Huang–Rhys factor is 17. That makes the band 0.30 eV wide at half its height in the cold, and 0.41 eV at 300 K. The two states' parabolas cross 0.30 eV up, which is the classical barrier to capture without light. Any error in HSE06's gap passes into these energies.", "At a charge of −2, −3 and −4 at least one starting structure didn't settle, or rearranged the whole cell, and is left out. The 4f electrons of Nd are held in the core, so any band edge, level or trapping that they would bring is left out. That near the conduction-band bottom, and at so high a charge, (−1/−2) may not lie in the gap at all, given the error of the correction for the cell's size.", "These further numbers aren't settled. States at a charge of −3 and −4 aren't counted, since the whole cell rearranged. If they are counted, then by r²SCAN's own states, at +2, +1, 0, −1, −2, −3 and −4, the uncounted state at a charge of −3 misses being stable by 1.07 eV, and the uncounted state at a charge of −4 misses being stable by 1.19 eV."]}, "run_times": {"this_property": ["Our DFT code, r²SCAN single point (8 atoms, 60 k-points): 9 s on 4 vCPUs (AMD EPYC).", "Our DFT code, HSE06 single point with band energies (8 atoms, 60 k-points, bands at 4 k-points): 75 s on 16 vCPUs (AMD EPYC).", "Our DFT code, r²SCAN single point with band energies (8 atoms, 128 k-points, bands at 4 k-points): 7 s on 4 vCPUs (AMD EPYC).", "Our DFT code, r²SCAN DFPT Γ-point phonons, permittivity and Born charges with their ground state (8 atoms, 96 k-points, further k-points of its own for the field's response): 49 s on 16 vCPUs (AMD EPYC).", "pydefect, finite-size charge corrections, 33 runs: 2 to 3 s each on 4 vCPUs, summing to 69 s.", "Its runs, timed or not, include those on the perfect crystal, and any on an element, but not those behind its hull of competing phases."]}}